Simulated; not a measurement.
{"formula": "Y4Ni3Cu", "space_group": "Pmm2", "property": "electric field gradients and quadrupole couplings", "method": {"name": "r²SCAN", "program": "our DFT code", "known_error": "In our tests on 74 crystals, 83 quadrupole couplings of various elements lay typically 10% from the measured ones, and within 25% four times in five, though small ones can be far off."}, "notes": ["The gradients are for atoms at rest. Vzz is the tensor's principal value of largest size. A coupling is the size of eQVzz/h, for the isotope's tabulated quadrupole moment Q (Stone, IAEA, INDC(NDS)-0833, 2021). A site's number counts its element's sites in the structure's order."], "caution": "Some of these results are doubtful; see the notes after them.", "values": {"sites": {"Y1": {"Vzz_1e21_V_per_m2": 1.04, "asymmetry": 0.45}, "Y2": {"Vzz_1e21_V_per_m2": 2.29, "asymmetry": 0.07}, "Y3": {"Vzz_1e21_V_per_m2": 2.18, "asymmetry": 0.9}, "Y4": {"Vzz_1e21_V_per_m2": 2.89, "asymmetry": 0.65}, "Ni1": {"Vzz_1e21_V_per_m2": -3.16, "asymmetry": 0.33, "isotope": "61Ni", "quadrupole_coupling_size_MHz": 12.4, "highest_NQR_line_MHz": 6.3}, "Ni2": {"Vzz_1e21_V_per_m2": -3.5, "asymmetry": 0.2, "isotope": "61Ni", "quadrupole_coupling_size_MHz": 13.7, "highest_NQR_line_MHz": 6.89}, "Ni3": {"Vzz_1e21_V_per_m2": -3.35, "asymmetry": 0.41, "isotope": "61Ni", "quadrupole_coupling_size_MHz": 13.1, "highest_NQR_line_MHz": 6.74}, "Cu": {"Vzz_1e21_V_per_m2": -4.7, "asymmetry": 0.7, "Vzz_axis": "along b", "isotope": "63Cu", "quadrupole_coupling_size_MHz": 25.0, "highest_NQR_line_MHz": 13.5}}}, "structure": {"cell": {"a": 3.754, "b": 4.263, "c": 10.187}, "sites": [["Y", "1a", 0, 0, 0], ["Y", "1b", 0, 0.5, 0.2851], ["Y", "1c", 0.5, 0, 0.5023], ["Y", "1d", 0.5, 0.5, 0.774], ["Ni", "1a", 0, 0, 0.7106], ["Ni", "1b", 0, 0.5, 0.5696], ["Ni", "1c", 0.5, 0, 0.2096], ["Cu", "1d", 0.5, 0.5, 0.0723]], "relaxed_in": "r²SCAN", "starting_structure": "a calculated one from the Alexandria database"}, "ground_state": {"method": "r²SCAN", "program": "our DFT code", "energy_above_hull_meV_per_atom": 3, "magnetic_order": "none"}, "notes_on_the_results": {"notes": ["By Löwdin's projections, Cu's d orbitals hold 9.70 electrons, and dxy + dx²−y² − (dxz + dyz)/2 − dz² is +0.01, with z along the axis of Vzz. These counts move charge from anions to cations, so they compare only between sites with like neighbours, and to about 0.03 electron. A positive imbalance makes Vzz more positive, but uneven p orbitals, which aren't counted, often outweigh it.", "The gradient at Ni1, Ni2 and Ni3 is less sure than the known error says. In our repeats of gradients over 0.3 × 10²¹ V/m² that passed our other checks, our DFT code's and VASP's sizes differed by over a quarter at 17 of 48 sites of Ni and 12 of 44 of Ir, against 4% of all others.", "At Y1, Y2, Y3, Y4, Ni1, Ni2 and Ni3, a coarser mesh of k-points may change the gradient by up to a quarter, or by 0.04 × 10²¹ V/m² where it is small.", "Where the asymmetry is near 1, Vzz's sign and axis say little."]}, "run_times": {"this_property": ["Our DFT code, r²SCAN single point with electric field gradients, 2 runs (8 atoms): 26 s (1,144 k-points) and 59 s (2,288 k-points) on 16 vCPUs (AMD EPYC).", "Our DFT code, r²SCAN single point (8 atoms, 528 k-points): 93 s on 4 vCPUs (AMD EPYC).", "Together these used 29 vCPU-minutes."]}}